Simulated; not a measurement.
{"formula": "KSr2AtO6", "space_group": "R-3", "property": "electric field gradients and quadrupole couplings", "method": {"name": "r²SCAN", "program": "dft", "known_error": "In our tests on 74 crystals, 83 quadrupole couplings of various elements lay typically 10% from the measured ones, and within 25% four times in five, though small ones can be far off."}, "notes": ["The gradients are for atoms at rest. Vzz is the tensor's principal value of largest size. A coupling is the size of eQVzz/h, for the isotope's tabulated quadrupole moment Q (Stone, IAEA, INDC(NDS)-0833, 2021).", "Spin–orbit coupling is left out, which can move the gradients at and beside At. In our tests it moved some heavy elements' by next to nothing, and Bi's in Bi₂Se₃ by over half.", "We haven't compared a gradient at At with measurement, so the known error doesn't cover it.", "The remaining notes are on the crystal's structure and ground state.", "Nearly all the compounds of At from which the hull is built are copies of like elements' compounds, so a missing competing phase is likelier than usual.", "Spin–orbit coupling, left out unless a result names it, is strong in At. In our r²SCAN tests it raised four astatides' formation energies by 0.2 eV per At atom, lowered KAtF₄'s by as much, and narrowed the astatides' gaps by up to 0.9 eV.", "The gap in r²SCAN is typically 20 to 30% too narrow, by our tests."], "structure": {"cell": {"a": 6.274, "c": 14.592}, "sites": [["K", "3a", 0, 0, 0], ["Sr", "6c", 0, 0, 0.2679], ["At", "3b", 0, 0, 0.5], ["O", "18f", 0.0226, 0.2668, 0.5807]], "relaxed_in": "r²SCAN", "starting_structure": "a guess, made by putting other elements into another crystal's structure, with its cell estimated from like compounds, by learned potentials and a fit to DFT's volumes"}, "values": {"sites": {"K": {"Vzz_1e21_V_per_m2": 1.78, "asymmetry": 0.0, "Vzz_axis": "along c", "isotope": "39K", "quadrupole_coupling_size_MHz": 2.6, "highest_NQR_line_MHz": 1.3}, "Sr": {"Vzz_1e21_V_per_m2": 7.01, "asymmetry": 0.0, "isotope": "87Sr", "quadrupole_coupling_size_MHz": 51.7, "highest_NQR_line_MHz": 8.61}, "At": {"Vzz_1e21_V_per_m2": -2.19, "asymmetry": 0.0}, "O": {"Vzz_1e21_V_per_m2": 13.7, "asymmetry": 0.13, "isotope": "17O", "quadrupole_coupling_size_MHz": 8.48, "highest_NQR_line_MHz": 2.54}}}, "ground_state": {"method": "r²SCAN", "program": "dft", "energy_above_hull_meV_per_atom": 0, "magnetic_order": "none"}, "run_times": {"this_property": ["r²SCAN single point with electric field gradients (10 atoms, 6×6×6 k-mesh): 19 s on 4 vCPUs (Intel Xeon)."]}}